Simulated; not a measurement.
{"formula": "Mg3Pd2Ag3", "space_group": "P-62m", "property": "electric field gradients and quadrupole couplings", "method": {"name": "r²SCAN", "program": "our DFT code", "known_error": "In our tests on 74 crystals, 83 quadrupole couplings of various elements lay typically 10% from the measured ones, and within 25% four times in five, though small ones can be far off."}, "notes": ["The gradients are for atoms at rest. Vzz is the tensor's principal value of largest size. A coupling is the size of eQVzz/h, for the isotope's tabulated quadrupole moment Q (Stone, IAEA, INDC(NDS)-0833, 2021).", "The gradient at Pd is what is left of large parts that cancel. In our repeats of gradients over 0.3 × 10²¹ V/m² that passed our other checks, our DFT code's and VASP's sizes differed by over a quarter at 3 of 36 sites of Pd and 12 of 55 of Pt."], "caution": "Some of these results are doubtful; see the notes after them.", "structure": {"cell": {"a": 7.287, "c": 2.984}, "sites": [["Mg", "3f", 0.406, 0, 0], ["Pd", "2d", "1/3", "2/3", 0.5], ["Ag", "3g", 0.7715, 0, 0.5]], "relaxed_in": "r²SCAN", "starting_structure": "a calculated one from the Alexandria database"}, "values": {"sites": {"Mg": {"Vzz_1e21_V_per_m2": 1.18, "asymmetry": 0.8, "Vzz_axis": "at right angles to c", "isotope": "25Mg", "quadrupole_coupling_size_MHz": 5.69, "highest_NQR_line_MHz": 1.55}, "Pd": {"Vzz_1e21_V_per_m2": -1.57, "asymmetry": 0.0, "isotope": "105Pd", "quadrupole_coupling_size_MHz": 25.0, "highest_NQR_line_MHz": 7.5}, "Ag": {"Vzz_1e21_V_per_m2": 4.75, "asymmetry": 0.24}}}, "ground_state": {"method": "r²SCAN", "program": "our DFT code", "energy_above_hull_meV_per_atom": 69, "magnetic_order": "none"}, "notes_on_the_results": {"notes": ["At Pd and Ag, a coarser mesh of k-points may change the gradient by up to a quarter, or by 0.04 × 10²¹ V/m² where it is small.", "Where the asymmetry is near 1, Vzz's sign and axis say little."]}, "run_times": {"this_property": ["Our DFT code, r²SCAN single point with electric field gradients (8 atoms, 3,267 k-points): 14 s on 16 vCPUs (AMD EPYC).", "Our DFT code, r²SCAN single point with electric field gradients (8 atoms, 1,701 k-points): 38 s on 4 vCPUs (AMD EPYC).", "Together these used 6.3 vCPU-minutes."]}}